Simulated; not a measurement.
{"formula": "C7H6N4Zn", "space_group": "C2/c", "property": "electric field gradients and quadrupole couplings", "method": {"name": "r²SCAN+rVV10", "program": "dft", "known_error": "In our tests on 74 crystals, 83 quadrupole couplings of various elements lay typically 10% from the measured ones, and within 25% four times in five, though small ones can be far off."}, "notes": ["The gradients are for atoms at rest. Vzz is the tensor's principal value of largest size. A coupling is the size of eQVzz/h, for the isotope's tabulated quadrupole moment Q (Stone, IAEA, INDC(NDS)-0833, 2021). A site's number counts its element's sites in the structure's order.", "Our tests had no ²H, and no ¹⁴N in a molecule. Where water or a CH₃, NH₃ or NH₄ group turns, a measured coupling is an average, and can be far smaller.", "The remaining notes are on the crystal's structure and ground state.", "The gap in r²SCAN+rVV10 is typically 20 to 30% too narrow, by our tests."], "caution": "Some of these results are doubtful; see the notes after them.", "structure": {"cell": {"a": 9.575, "b": 14.187, "c": 7.054, "beta": 118.6}, "sites": [["Zn", "4e", 0, 0.0217, 0.25], ["C", "4e", 0, 0.7179, 0.25], ["C", "8f", 0.1469, 0.3407, 0.8223], ["C", "8f", 0.2166, 0.4009, 0.9999], ["C", "8f", 0.2445, 0.3495, 0.7278], ["N", "8f", 0.1353, 0.0904, 0.1579], ["N", "8f", 0.1538, 0.0582, 0.9901], ["H", "8f", 0.0128, 0.2358, 0.8813], ["H", "8f", 0.1804, 0.4171, 0.12], ["H", "8f", 0.2337, 0.317, 0.5827]], "relaxed_in": "r²SCAN+rVV10", "starting_structure": "a measured one from the Crystallography Open Database"}, "values": {"sites": {"Zn": {"Vzz_1e21_V_per_m2": -1.91, "asymmetry": 0.98, "isotope": "67Zn", "quadrupole_coupling_size_MHz": 5.64, "highest_NQR_line_MHz": 1.5}, "C1": {"Vzz_1e21_V_per_m2": -0.98, "asymmetry": 0.86}, "C2": {"Vzz_1e21_V_per_m2": 1.39, "asymmetry": 0.23}, "C3": {"Vzz_1e21_V_per_m2": -1.78, "asymmetry": 0.52}, "C4": {"Vzz_1e21_V_per_m2": -1.68, "asymmetry": 0.4}, "N1": {"Vzz_1e21_V_per_m2": 6.74, "asymmetry": 0.36, "Vzz_axis": "at 54° to its shortest bond (to C)", "isotope": "14N", "quadrupole_coupling_size_MHz": 3.33, "highest_NQR_line_MHz": 2.79}, "N2": {"Vzz_1e21_V_per_m2": 6.63, "asymmetry": 0.5, "Vzz_axis": "at 53° to its shortest bond (to C)", "isotope": "14N", "quadrupole_coupling_size_MHz": 3.28, "highest_NQR_line_MHz": 2.87}, "H1": {"Vzz_1e21_V_per_m2": 2.72, "asymmetry": 0.03, "isotope": "2H", "quadrupole_coupling_size_MHz": 0.188, "highest_NQR_line_MHz": 0.143}, "H2": {"Vzz_1e21_V_per_m2": 2.94, "asymmetry": 0.08, "isotope": "2H", "quadrupole_coupling_size_MHz": 0.203, "highest_NQR_line_MHz": 0.156}, "H3": {"Vzz_1e21_V_per_m2": 2.99, "asymmetry": 0.08, "isotope": "2H", "quadrupole_coupling_size_MHz": 0.206, "highest_NQR_line_MHz": 0.159}}}, "ground_state": {"method": "r²SCAN+rVV10", "program": "dft", "energy_above_hull_meV_per_atom": 208, "magnetic_order": "none"}, "notes_on_the_results": {"notes": ["By Löwdin's projections, N1's p orbital along the axis of Vzz holds 1.04 electrons, and the two across it 1.46 each on average; N2's p orbital along the axis of Vzz holds 1.04 electrons, and the two across it 1.45 each on average. These counts move charge from anions to cations, so they compare only between sites with like neighbours, and to about 0.03 electron. In our tests such counts followed large changes of a gradient, but not always those of about 10%.", "Where the asymmetry is near 1, Vzz's sign and axis say little."]}, "run_times": {"this_property": ["r²SCAN+rVV10 single point with electric field gradients (36 atoms, 96 k-points): 16 s on 16 vCPUs (AMD EPYC).", "r²SCAN+rVV10 single point (36 atoms, 96 k-points): 19 s on 16 vCPUs (AMD EPYC).", "Together these used 9.3 vCPU-minutes."]}}